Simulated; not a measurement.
{"formula": "Rb2S5", "space_group": "P2_12_12_1", "property": "spin–orbit splittings at the band edges", "method": {"name": "r²SCAN with spin–orbit coupling", "program": "dft", "known_error": "In our tests on 11 semiconductors with no atom heavier than tellurium, r²SCAN's split-off energies were typically 5% under the measured ones (in Carrier and Wei, arXiv:cond-mat/0403409), while its gaps are usually too narrow, and its spin splittings have had only one test against measurement (Sakano et al., arXiv:1205.3005)."}, "notes": ["The bands, and so the gap, were made self-consistent with spin–orbit coupling, with no atom moved.", "Coordinates of k are in the reciprocal axes of the conventional cell.", "The remaining notes are on the crystal's structure and ground state.", "The gap in r²SCAN+rVV10 is typically 20 to 30% too narrow, by our tests."], "caution": "The crystal's structure or ground state is in some doubt; see the notes after the results.", "values": {"r²SCAN_gap_without_the_coupling_eV": 1.98, "r²SCAN_gap_with_the_coupling_eV": 1.98, "valence_top_at": "zone-boundary point k = (0, 0.5, 0)", "conduction_bottom_at": "near k = (0, 0.17, 0)", "valence_spin_splitting_meV": 0, "conduction_spin_splitting_meV": 4}, "structure": {"cell": {"a": 6.551, "b": 6.833, "c": 17.374}, "sites": [["Rb", "4a", 0.0783, 0.2532, 0.1607], ["Rb", "4a", 0.1108, 0.4192, 0.5152], ["S", "4a", 0.05, 0.7567, 0.1574], ["S", "4a", 0.0585, 0.6121, 0.8042], ["S", "4a", 0.0711, 0.3705, 0.8771], ["S", "4a", 0.088, 0.9212, 0.5233], ["S", "4a", 0.25, 0.8285, 0.8486]], "relaxed_in": "r²SCAN+rVV10", "starting_structure": "a measured one from the Crystallography Open Database"}, "ground_state": {"method": "r²SCAN+rVV10", "program": "dft", "energy_above_hull_meV_per_atom": 0, "magnetic_order": "none"}, "notes_on_the_results": {"notes": ["Without the coupling, neither edge is a threefold level that lies clear of the other bands, so no split-off energy is given.", "Spins at the valence edge: the band's two branches lie within 1 meV of each other. At the zone-boundary point k = (0, 0.5, 0) the level is fourfold, or nearly, so no one linear coefficient describes it.", "Spins at the conduction edge: the band's two branches lie 3.5 meV apart. The edge lies 0.153 Å⁻¹ from Γ, where time reversal makes them meet, and 6.8 meV lower than the band there. That is more than the splitting, so the edge has been moved by something else, and no linear coefficient describes it.", "The remaining notes are on the crystal's structure and ground state.", "Learned potentials relaxed some other structures of this formula and put them higher, and DFT didn't calculate them, so one may still be lower."]}, "run_times": {"this_property": ["r²SCAN single point (28 atoms, 12 k-points): 26 s on 4 vCPUs (AMD EPYC).", "r²SCAN single point (28 atoms, 60 k-points): 25 s on 16 vCPUs (AMD EPYC).", "r²SCAN single point with band energies, 3 runs (28 atoms, 12 k-points): from 23 s (bands at 33 k-points) to 27 s (bands at 8 k-points) on 16 vCPUs, summing to 74 s.", "r²SCAN+SOC single point with band energies (28 atoms, 12 k-points, with a search for the band edges over many further k-points): 2.5 min on 16 vCPUs (AMD EPYC).", "Together these used 67 vCPU-minutes."]}}